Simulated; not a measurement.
{"material": "amorphous SiO₂/largely crystalline HfO₂ with an oxide layer of 50% Nd and 50% W", "family": "dipole layers between amorphous silica and largely crystalline hafnia", "design": {"dopant": "W", "codopant": "Nd", "share": 50}, "added_cations_1e14_per_cm2": {"Nd": 3.63, "W": 3.63}, "method": "Learned potentials made this structure. NEP89 quenched the two films, and PET-MAD relaxed them, and then, with every mass set to 25 u, melted the middle of the stack at 5000 K, held it at 3200 K for 4.5 ps, cooled it to 1400 K in 9 ps and then to 100 K, and relaxed it. r²SCAN in our DFT code at 500 eV (PAW, Γ point, dipole correction) then relaxed it for up to 12 steps, towards 0.12 eV/Å. Atoms tagged 0 stayed where the potentials put them, and those tagged 2 moved as one body. The undoped stacks' and crystalline oxides' values were calculated beforehand in our DFT code, with the same PAW files. A threshold shift is the vacuum step of a blank, which is the same stack with a layer of HfO₂, less this stack's. The learned potential is poor for open 4f shells, so it melted La in place of Nd, and only the DFT relaxation tells the two apart. There Nd is trivalent, with its 4f electrons held in the core, so their levels are left out of the gap.", "check_against_measurements": "This method missed its check: for six elements, differences between mean shifts were 0.32 V off, where 0.25 was allowed and predicting no change gives 0.44. That supports a large change's direction, and not its size. The other quantities are unchecked. No measured shift was compared for Nd. No measured shift was compared for W.", "limits": "There is no silicon channel, gate metal or fixed charge, and the layer was put at the interface by hand. The potentials have no explicit long-range electrostatics. PET-MAD's energies favour large dipoles more than r²SCAN's do, so it probably exaggerates differences between layers. The slab's free faces can set its gap. The melt's height is fixed by an assumed volume for each oxide, which the added thickness mostly repeats.", "note": "This is one small glass. Its step scatters from glass to glass by 0.6 to 1.2 V, depending on the layer, so only the mean of many is a prediction. A state's shares are as our DFT code divides it among the atoms, and another division would give other shares.", "caution": "Some of these results are doubtful; see the notes after them.", "zero_of_the_shifts": "The blank only adds HfO₂ to HfO₂, which should shift nothing, yet its vacuum step lies 0.26 ± 0.05 V from that of the stack with no layer, for an unknown cause. So the zero of these shifts is unsure by about that much, and those from the blank were mostly more negative than the measured ones.", "threshold_shift_of_all_cells_V": {"mean": -0.322, "standard_error": 0.081, "cells": 128, "mean_from_the_stack_with_no_layer": -0.058}, "r2SCAN": {"vacuum_step_hafnia_less_silica_eV": 1.073, "slab_gap_eV": 2.984, "highest_filled_state_shares": {"O": 0.95, "Si": 0.0, "Hf": 0.05, "Nd": 0.0, "W": 0.0}, "lowest_empty_state_shares": {"O": 0.38, "Si": 0.0, "Hf": 0.06, "Nd": 0.01, "W": 0.55}, "threshold_shift_V": -1.807, "largest_force_left_eV_per_angstrom": 0.074, "dopants": {"Nd": {"effective_coordination_number": 5.64, "oxygen_bond_angstrom": 2.38, "share_of_its_oxygens_on_Si": 0.25, "share_of_its_oxygens_on_Hf": 0.5}, "W": {"effective_coordination_number": 5.15, "oxygen_bond_angstrom": 1.877, "share_of_its_oxygens_on_Si": 0.14, "share_of_its_oxygens_on_Hf": 0.52}}, "Si_O_Si_bridges": 44, "oxygens_on_one_Si": 7, "O_O_bonds": 0}, "structure_from_the_learned_potentials": {"cell_angstrom": [10.5, 10.5, 30.0], "elements": "O O Si O O O O O O O Si O O O Si Si O O Si Si O O Si Si O O Si O Si Si O Si Si Si Si Si O Si Si O Si O Si O O O O O Si O O O O O O Si O O O O O O O Si O O Si O O O O O O Hf Hf Hf O O O Hf O O O O O Hf O O O Hf Hf Hf O O O Hf O O O O O Hf O O O O O O O Hf O O O O Hf O Hf O O Hf Hf O O O Hf O O O O O Hf O Hf Hf Hf Hf O Hf O O O Hf O Hf O O O O O O O O O Nd W W O O W O O O O Nd Nd W O O Nd O", "tags": "10100010110100101111011010000011100011111111101011110000100000100001011122112221211122111112122221211212212122121111121221112222222111121112222111111111111111111111111111", "positions_angstrom": [[8.43, 8.62, 10.005], [10.096, 2.97, 6.07], [1.192, 9.847, 11.442], [10.276, 7.886, 8.193], [8.275, 9.634, 7.55], [0.673, 5.413, 7.312], [8.568, 5.201, 10.152], [6.567, 9.819, 5.405], [1.138, 6.314, 9.743], [1.324, 2.962, 13.323], [7.968, 6.648, 6.419], [4.155, 5.108, 14.528], [10.433, 0.871, 7.615], [6.603, 4.826, 8.411], [6.412, 7.211, 12.008], [10.237, 1.318, 6.06], [4.952, 3.574, 12.608], [9.887, 4.687, 13.506], [7.684, 1.628, 11.789], [2.241, 5.518, 10.64], [8.426, 7.992, 5.563], [3.543, 2.061, 11.012], [5.49, 4.627, 13.721], [3.906, 7.888, 7.969], [3.511, 6.48, 10.908], [9.047, 0.356, 5.436], [1.273, 0.52, 8.446], [5.052, 3.951, 6.59], [8.095, 9.594, 5.937], [8.754, 8.41, 8.502], [6.167, 5.939, 12.948], [3.77, 8.062, 10.964], [3.09, 2.69, 9.629], [2.573, 0.771, 5.906], [4.541, 2.48, 7.04], [5.128, 10.182, 6.07], [2.559, 8.901, 11.613], [0.506, 4.129, 12.538], [8.747, 9.104, 11.539], [7.747, 8.073, 12.341], [7.322, 5.844, 9.429], [5.084, 8.223, 11.982], [4.648, 2.027, 12.191], [2.763, 4.262, 9.778], [1.634, 5.21, 12.082], [2.347, 10.496, 7.342], [6.066, 1.401, 11.7], [4.578, 6.407, 7.82], [9.222, 3.658, 10.058], [10.455, 3.591, 11.069], [6.455, 6.721, 10.411], [8.136, 2.534, 10.459], [7.896, 7.128, 7.988], [5.435, 1.147, 6.752], [3.135, 2.264, 6.244], [9.962, 4.317, 7.032], [8.301, 0.126, 11.623], [4.354, 2.448, 8.647], [2.32, 7.533, 7.73], [6.473, 6.124, 6.062], [8.878, 5.3, 6.309], [1.109, 0.936, 5.225], [4.115, 8.527, 9.448], [0.96, 6.769, 8.206], [9.624, 3.639, 8.479], [4.681, 8.892, 6.956], [5.628, 5.337, 7.213], [1.798, 1.956, 9.006], [3.78, 10.468, 5.146], [10.336, 8.948, 11.776], [3.93, 1.053, 13.254], [1.071, 10.111, 9.782], [5.705, 5.618, 22.843], [6.959, 2.116, 24.424], [3.368, 0.205, 19.342], [5.701, 2.052, 20.748], [8.428, 5.62, 23.03], [5.705, 2.116, 22.842], [5.667, 0.367, 24.799], [10.448, 8.902, 20.319], [5.666, 7.372, 24.799], [4.879, 9.02, 19.279], [8.983, 6.01, 16.43], [8.412, 9.066, 20.001], [0.413, 3.868, 24.791], [9.544, 7.368, 23.317], [3.276, 7.144, 17.865], [7.528, 5.772, 18.978], [4.457, 0.414, 21.2], [0.94, 10.13, 16.637], [8.528, 0.349, 19.079], [6.962, 9.114, 24.424], [10.007, 0.365, 21.1], [3.18, 2.119, 23.039], [5.708, 9.113, 22.841], [9.542, 3.868, 23.316], [0.413, 0.367, 24.792], [6.991, 3.591, 20.224], [8.429, 9.117, 23.031], [4.625, 3.846, 21.191], [7.599, 8.587, 17.45], [4.292, 7.371, 23.329], [1.309, 0.557, 12.45], [8.109, 7.366, 24.847], [2.854, 3.868, 24.851], [4.486, 7.564, 21.262], [5.666, 3.87, 24.8], [1.544, 3.923, 20.815], [8.107, 3.868, 24.843], [1.704, 9.117, 24.424], [9.564, 3.993, 21.107], [0.412, 7.368, 24.792], [6.513, 8.548, 15.054], [9.477, 2.146, 19.191], [8.554, 3.949, 18.911], [4.657, 1.908, 18.968], [0.369, 2.251, 20.725], [0.456, 5.612, 22.835], [6.496, 3.949, 14.769], [1.706, 5.616, 24.423], [6.961, 5.618, 24.424], [10.325, 10.093, 18.401], [0.247, 7.329, 19.006], [4.044, 4.29, 17.13], [9.543, 0.369, 23.318], [3.177, 9.12, 23.039], [2.853, 0.368, 24.854], [3.178, 5.62, 23.037], [0.452, 2.116, 22.837], [8.109, 0.366, 24.846], [4.294, 0.369, 23.33], [5.493, 6.339, 16.58], [7.303, 6.652, 17.236], [0.277, 6.541, 17.191], [6.318, 9.008, 20.817], [4.294, 3.87, 23.327], [9.889, 7.256, 21.299], [6.176, 5.498, 20.721], [2.671, 10.4, 17.511], [0.454, 9.113, 22.837], [8.426, 2.117, 23.03], [1.706, 2.117, 24.423], [2.852, 7.368, 24.852], [0.356, 5.608, 20.574], [3.457, 7.518, 15.241], [1.985, 1.557, 19.784], [0.523, 1.424, 15.458], [2.289, 8.963, 19.976], [7.232, 0.645, 17.588], [7.037, 0.566, 20.516], [4.784, 5.93, 19.409], [10.382, 4.844, 18.666], [2.296, 6.31, 20.272], [8.862, 3.333, 14.973], [7.249, 9.86, 16.081], [3.53, 7.506, 19.625], [0.554, 8.261, 16.317], [7.746, 3.433, 17.202], [1.955, 1.438, 14.257], [8.184, 2.272, 13.14], [5.829, 0.464, 15.488], [2.192, 10.152, 14.818], [1.872, 5.567, 16.409], [3.195, 3.992, 19.295], [5.531, 2.552, 16.639], [3.685, 5.978, 16.133], [3.118, 2.205, 15.316], [8.771, 10.306, 15.379], [4.384, 9.445, 14.297], [7.005, 7.232, 21.107]]}, "structure_after_r2SCAN": {"cell_angstrom": [10.5, 10.5, 30.0], "elements": "O O Si O O O O O O O Si O O O Si Si O O Si Si O O Si Si O O Si O Si Si O Si Si Si Si Si O Si Si O Si O Si O O O O O Si O O O O O O Si O O O O O O O Si O O Si O O O O O O Hf Hf Hf O O O Hf O O O O O Hf O O O Hf Hf Hf O O O Hf O O O O O Hf O O O O O O O Hf O O O O Hf O Hf O O Hf Hf O O O Hf O O O O O Hf O Hf Hf Hf Hf O Hf O O O Hf O Hf O O O O O O O O O Nd W W O O W O O O O Nd Nd W O O Nd O", "tags": "10100010110100101111011010000011100011111111101011110000100000100001011122112221211122111112122221211212212122121111121221112222222111121112222111111111111111111111111111", "positions_angstrom": [[8.432, 8.644, 9.994], [10.096, 2.97, 6.07], [1.171, 9.848, 11.409], [10.276, 7.886, 8.193], [8.275, 9.634, 7.55], [0.673, 5.413, 7.312], [8.54, 5.181, 10.164], [6.567, 9.819, 5.405], [1.129, 6.309, 9.73], [1.428, 3.012, 13.209], [7.968, 6.648, 6.419], [3.949, 5.06, 14.248], [10.433, 0.871, 7.615], [6.603, 4.826, 8.411], [6.389, 7.234, 11.999], [10.237, 1.318, 6.06], [4.942, 3.56, 12.39], [9.91, 4.696, 13.502], [7.65, 1.614, 11.742], [2.235, 5.53, 10.637], [8.426, 7.992, 5.563], [3.507, 1.96, 10.932], [5.339, 4.616, 13.561], [3.906, 7.888, 7.969], [3.509, 6.502, 10.844], [9.047, 0.356, 5.436], [1.273, 0.52, 8.446], [5.052, 3.951, 6.59], [8.095, 9.594, 5.937], [8.754, 8.41, 8.502], [6.102, 5.926, 12.864], [3.761, 8.081, 10.938], [3.067, 2.686, 9.608], [2.573, 0.771, 5.906], [4.541, 2.48, 7.04], [5.128, 10.182, 6.07], [2.56, 8.929, 11.592], [0.522, 4.164, 12.529], [8.747, 9.101, 11.543], [7.756, 8.043, 12.307], [7.3, 5.83, 9.454], [5.069, 8.255, 11.947], [4.63, 1.987, 12.092], [2.76, 4.256, 9.794], [1.61, 5.286, 12.071], [2.347, 10.496, 7.342], [6.039, 1.342, 11.592], [4.578, 6.407, 7.82], [9.217, 3.644, 10.063], [10.458, 3.619, 11.058], [6.441, 6.757, 10.385], [8.142, 2.496, 10.403], [7.896, 7.128, 7.988], [5.435, 1.147, 6.752], [3.135, 2.264, 6.244], [9.962, 4.317, 7.032], [8.305, 0.121, 11.627], [4.354, 2.448, 8.647], [2.32, 7.533, 7.73], [6.473, 6.124, 6.062], [8.878, 5.3, 6.309], [1.109, 0.936, 5.225], [4.115, 8.56, 9.426], [0.96, 6.769, 8.206], [9.624, 3.639, 8.479], [4.681, 8.892, 6.956], [5.628, 5.337, 7.213], [1.779, 1.979, 8.951], [3.78, 10.468, 5.146], [10.339, 8.928, 11.747], [3.897, 1.071, 13.182], [1.072, 10.085, 9.744], [5.502, 5.66, 22.521], [6.757, 2.158, 24.102], [3.176, 0.237, 19.055], [5.504, 2.113, 20.453], [8.225, 5.662, 22.708], [5.503, 2.158, 22.52], [5.465, 0.409, 24.477], [10.258, 8.925, 19.987], [5.463, 7.414, 24.477], [4.717, 9.042, 18.98], [8.739, 5.935, 16.083], [8.215, 9.12, 19.679], [0.21, 3.91, 24.469], [9.341, 7.41, 22.995], [3.151, 7.239, 17.503], [7.315, 5.822, 18.688], [4.27, 0.458, 20.878], [0.738, 10.108, 16.374], [8.373, 0.435, 18.825], [6.759, 9.156, 24.102], [9.805, 0.412, 20.761], [2.977, 2.161, 22.717], [5.505, 9.155, 22.519], [9.339, 3.91, 22.994], [0.211, 0.409, 24.47], [6.793, 3.664, 20.019], [8.227, 9.159, 22.709], [4.398, 3.888, 20.864], [7.484, 8.558, 17.084], [4.089, 7.413, 23.007], [1.248, 0.62, 12.325], [7.906, 7.408, 24.525], [2.651, 3.91, 24.529], [4.297, 7.51, 20.934], [5.463, 3.912, 24.478], [1.35, 3.972, 20.468], [7.904, 3.91, 24.521], [1.502, 9.159, 24.102], [9.376, 4.039, 20.782], [0.209, 7.41, 24.47], [6.365, 8.596, 14.692], [9.337, 2.216, 18.87], [8.346, 3.999, 18.709], [4.478, 1.971, 18.647], [0.207, 2.296, 20.415], [0.253, 5.654, 22.513], [6.304, 3.943, 14.648], [1.503, 5.658, 24.101], [6.758, 5.66, 24.102], [10.134, 10.134, 18.1], [0.057, 7.402, 18.646], [3.894, 4.345, 16.835], [9.34, 0.411, 22.996], [2.975, 9.162, 22.716], [2.65, 0.41, 24.532], [2.975, 5.662, 22.715], [0.25, 2.158, 22.515], [7.906, 0.408, 24.524], [4.091, 0.411, 23.008], [5.307, 6.42, 16.223], [7.096, 6.637, 16.929], [0.037, 6.548, 16.862], [6.166, 9.07, 20.51], [4.091, 3.912, 23.005], [9.72, 7.295, 20.971], [5.945, 5.59, 20.428], [2.463, 10.344, 17.259], [0.252, 9.155, 22.514], [8.223, 2.159, 22.708], [1.504, 2.159, 24.101], [2.649, 7.41, 24.53], [0.184, 5.655, 20.242], [3.267, 7.468, 14.839], [1.822, 1.603, 19.477], [0.421, 1.46, 15.269], [2.132, 8.983, 19.684], [7.107, 0.641, 17.296], [6.854, 0.645, 20.213], [4.587, 5.94, 19.052], [10.129, 4.927, 18.35], [2.104, 6.321, 19.841], [8.607, 3.514, 14.885], [7.093, 9.87, 15.793], [3.369, 7.536, 19.279], [0.295, 8.268, 15.977], [7.507, 3.423, 17.022], [1.91, 1.464, 14.165], [8.084, 2.333, 13.066], [5.578, 0.423, 15.34], [2.072, 10.155, 14.616], [1.686, 5.615, 16.196], [3.042, 4.012, 18.996], [5.349, 2.512, 16.445], [3.497, 5.99, 15.85], [3.067, 2.16, 15.285], [8.567, 10.371, 15.028], [4.235, 9.428, 14.134], [6.83, 7.293, 20.808]]}, "notes_on_the_results": {"known_limit": "Where our DFT code holds a lanthanide's 4f shell in the core, it uses pslibrary's PAW files with an added f projector. That projector was set by agreement with VASP, so a repeat in VASP isn't wholly independent. "}, "run_times": ["melt and quench of 2 cells with the learned potential PET-MAD, 64 runs (170 atoms): 2,180 to 5,684 s each on 4 vCPUs (AMD EPYC, Intel Xeon).", "r²SCAN relaxation in our DFT code, 128 runs (170 atoms): 143 to 1,262 s each on 16 vCPUs (AMD EPYC, Intel Xeon).", "HSE06 single point in our DFT code, 4 runs (170 atoms): 430 to 771 s each on 16 vCPUs (AMD EPYC, Intel Xeon)."]}